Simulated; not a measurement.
{"formula": "AgAlSiS4", "space_group": "I-4", "property": "Seebeck coefficient against doping and temperature", "of": {"carriers": "electrons"}, "method": {"name": "Boltzmann equation at a constant relaxation time, on HSE06's bands with spin–orbit coupling, as our own script fitted them to its levels and r²SCAN's", "program": "The DFT code and BoltzTraP2 26.3.1", "known_error": "In our only tests with gaps over 1 eV in r²SCAN, on three oxides and TiCoSb, whose gaps reach 2.2 eV, it fell short of all 14 measured coefficients, typically by a third."}, "notes": ["BoltzTraP2 interpolated the bands from 250 k-points that symmetry leaves distinct, and misses further points near the edges by about 2 meV.", "Each mass is that of one parabolic band with as many electrons and the same conductivity or Seebeck coefficient.", "The values without an axis are for grains of all orientations side by side.", "While one sign of carrier conducts, the coefficient depends on how the relaxation time changes with energy, and not on its length. The second set of values has scattering in proportion to the density of states, which in doped crystals missed measurements by more, nearly always falling short, and sometimes had the wrong sign.", "Doping only moves the Fermi level in the static crystal's bands, which is crude at 10²¹ per cm³. Phonon drag and polarons are left out, and whether the crystal can be so doped or so heated isn't calculated.", "The remaining notes are on the crystal's structure and ground state.", "r²SCAN puts Cu's and Ag's filled d levels too high, so such a compound's gap is typically 0.6 to 1.1 eV too narrow, and can close."], "values": {"net_doping_per_cm3": [1e+18, 1e+19, 1e+20, 1e+21], "seebeck_coefficient_microvolt_per_K": {"300 K": [-391, -204, -102, -47], "600 K": [-542, -350, -198, -91], "900 K": [-647, -451, -271, -128]}, "seebeck_coefficient_with_scattering_by_density_of_states_microvolt_per_K": {"300 K": [-337, -146, -5, -23], "600 K": [-429, -234, -64, -17], "900 K": [-508, -311, -128, -23]}, "seebeck_coefficient_by_axis_microvolt_per_K": {"a": {"300 K": [-382, -193, -89, -44], "600 K": [-521, -329, -181, -89], "900 K": [-630, -434, -257, -128]}, "c": {"300 K": [-433, -244, -129, -51], "600 K": [-595, -401, -232, -95], "900 K": [-680, -483, -294, -129]}}, "conductivity_over_relaxation_time_1e18_per_ohm_m_s": {"300 K": [0.077, 0.76, 6.3, 39], "600 K": [0.062, 0.61, 5.3, 36], "900 K": [0.047, 0.46, 4.3, 32]}, "conductivity_over_relaxation_time_by_axis_1e18_per_ohm_m_s": {"a": {"300 K": [0.093, 0.9, 6.4, 33], "600 K": [0.066, 0.64, 5.2, 31], "900 K": [0.046, 0.45, 4.0, 27]}, "c": {"300 K": [0.044, 0.47, 6.1, 51], "600 K": [0.053, 0.53, 5.6, 47], "900 K": [0.049, 0.49, 4.8, 40]}}, "fermi_level_above_the_conduction_band_bottom_eV": {"300 K": [-0.05, 0.02, 0.14, 0.31], "600 K": [-0.18, -0.06, 0.09, 0.29], "900 K": [-0.35, -0.17, 0.02, 0.26]}, "conductivity_mass_in_electron_masses": {"300 K": [0.37, 0.37, 0.45, 0.72], "600 K": [0.46, 0.46, 0.53, 0.78], "900 K": [0.6, 0.61, 0.65, 0.89]}, "seebeck_mass_in_electron_masses": {"300 K": [0.45, 0.46, 0.79, 1.6], "600 K": [0.73, 0.76, 1.0, 1.6], "900 K": [1.1, 1.1, 1.2, 1.6]}, "highest_power_factor_over_relaxation_time_1e10_W_per_m_K2_s": {"300 K": 12, "600 K": 32, "900 K": 53}, "doping_at_that_power_factor_per_cm3": {"300 K": 4e+20, "600 K": 6e+20, "900 K": 8e+20}, "seebeck_coefficient_at_that_power_factor_microvolt_per_K": {"300 K": -77, "600 K": -119, "900 K": -141}, "with_a_coefficient_of_at_least_100_microvolt_per_K": {"highest_power_factor_over_relaxation_time_1e10_W_per_m_K2_s": {"300 K": 7.0}, "doping_at_that_power_factor_per_cm3": {"300 K": 1e+20}, "seebeck_coefficient_at_that_power_factor_microvolt_per_K": {"300 K": -100}}, "gap_of_these_bands_eV": 4.01}, "structure": {"cell": {"a": 5.732, "c": 9.427}, "sites": [["Ag", "2a", 0, 0, 0], ["Al", "2b", 0, 0, 0.5], ["Si", "2c", 0, 0.5, 0.25], ["S", "8g", 0.2057, 0.2527, 0.364]], "relaxed_in": "r²SCAN", "starting_structure": "a calculated one from the Alexandria database"}, "ground_state": {"method": "r²SCAN", "program": "dft", "energy_above_hull_meV_per_atom": 7, "magnetic_order": "none"}, "notes_on_the_results": {"notes": ["The bands are r²SCAN's, corrected by a fit to HSE06's own levels at 76 k-points. Near the edges the fit misses a point that is left out of it by about 5 meV, on average.", "The bands have a gap of 4.01 eV, against a gap of 3.34 eV in r²SCAN with spin–orbit coupling.", "Within 0.3 eV of their bottom, the conduction bands have minima at Γ (one valley), at Γ (one valley, 0.10 eV higher), at a point near k = (0.01, 0.2, 1) (4 valleys, in one spin–orbit branch, 0.17 eV higher) and at a point near k = (0.01, 0.2, 1) (4 valleys, in one spin–orbit branch, 0.19 eV higher). Here k is in the reciprocal axes of the conventional cell. Valleys with a barrier of under 15 meV between them count as one. Where the coupling parts the spins, a valley that is named for a point may lie beside it.", "The highest power factor is sought among the dopings of 10¹⁷ to 10²¹ per cm³ that give the coefficient the carriers' own sign, and leave the Fermi level within 0.5 eV of the gap. At 300 K its coefficient is under 100 μV/K in size, so the carriers' own conduction of heat would leave a poor thermoelectric."]}, "run_times": {"this_property": ["r²SCAN+SOC single point with band energies, 3 runs (7 atoms, 4×4×4 k-mesh): from 10 s (bands at 34 k-points) to 44 s (bands at 209 k-points) on 16 vCPUs (Intel Xeon), summing to 70 s.", "r²SCAN+SOC single point with band energies, 3 runs (7 atoms, 4×4×4 k-mesh): from 16 s (bands at 4 k-points) to 21 s (bands at 11 k-points) on 4 vCPUs (Intel Xeon), summing to 55 s.", "Gaussian-process model of a hybrid's correction to the bands, 4 runs: 2 to 3 s each on 4 vCPUs (AMD EPYC), summing to 9 s.", "HSE06+SOC single point with band energies, 3 runs (7 atoms, 32 k-points, light settings): from 79 s (bands at 20 k-points) to 2.4 min (bands at 28 k-points) on 16 vCPUs (Intel Xeon), summing to 5.1 min.", "BoltzTraP2, band interpolation and Boltzmann transport (7 atoms, 16 bands, 250 irreducible k-points): 11 s on 4 vCPUs (AMD EPYC).", "BoltzTraP2, band interpolation and search for valleys (7 atoms, 16 bands, 250 irreducible k-points): 4 s on 4 vCPUs (AMD EPYC).", "Together these used 1.8 vCPU-hours."]}}